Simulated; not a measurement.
{"material": "amorphous SiO₂/largely crystalline HfO₂ with an oxide layer of 50% Pb and 50% Sr", "family": "dipole layers between amorphous silica and largely crystalline hafnia", "design": {"dopant": "Sr", "codopant": "Pb", "share": 50}, "added_cations_1e14_per_cm2": {"Pb": 3.63, "Sr": 3.63}, "method": "Learned potentials made this structure. NEP89 quenched the two films, and PET-MAD relaxed them, and then, with every mass set to 25 u, melted the middle of the stack at 5000 K, held it at 3200 K for 4.5 ps, cooled it to 1400 K in 9 ps and then to 100 K, and relaxed it. r²SCAN at 500 eV (PAW, Γ point, dipole correction) then relaxed it for up to 12 steps, towards 0.12 eV/Å. Atoms tagged 0 stayed where the potentials put them, and those tagged 2 moved as one body. The undoped stacks' and crystalline oxides' values were calculated beforehand in the DFT code, with the same PAW files. A threshold shift is the vacuum step of a blank, which is the same stack with a layer of HfO₂, less this stack's.", "check_against_measurements": "This method missed its check: for six elements, differences between mean shifts were 0.32 V off, where 0.25 was allowed and predicting no change gives 0.44. That supports a large change's direction, and not its size. The other quantities are unchecked. No measured shift was compared for Pb. Measured with Sr alone, in other stacks: the most negative of five caps of unknown dose (Kirsch et al., Applied Physics Letters, 2008), whose shifts were 0.25 to 0.6 V in size (Sivasubramani et al., VLSI Symposium 2007).", "limits": "There is no silicon channel, gate metal or fixed charge, and the layer was put at the interface by hand. The potentials have no explicit long-range electrostatics. PET-MAD's energies favour large dipoles more than r²SCAN's do, so it probably exaggerates differences between layers. The slab's free faces can set its gap. The melt's height is fixed by an assumed volume for each oxide, which the added thickness mostly repeats.", "note": "This is one small glass. Its step scatters from glass to glass by 0.6 to 1.2 V, depending on the layer, so only the mean of many is a prediction. A state's shares are as the DFT code divides it among the atoms, and another division would give other shares.", "zero_of_the_shifts": "The blank only adds HfO₂ to HfO₂, which should shift nothing, yet its vacuum step lies 0.26 ± 0.05 V from that of the stack with no layer, for an unknown cause. So the zero of these shifts is unsure by about that much, and those from the blank were mostly more negative than the measured ones.", "threshold_shift_of_all_cells_V": {"mean": -1.064, "standard_error": 0.081, "cells": 126, "mean_from_the_stack_with_no_layer": -0.791}, "r2SCAN": {"vacuum_step_hafnia_less_silica_eV": 0.283, "slab_gap_eV": 3.458, "highest_filled_state_shares": {"Si": 0.01, "O": 0.84, "Hf": 0.02, "Pb": 0.12, "Sr": 0.0}, "lowest_empty_state_shares": {"Si": 0.22, "O": 0.49, "Hf": 0.01, "Pb": 0.27, "Sr": 0.01}, "threshold_shift_V": -1.909, "largest_force_left_eV_per_angstrom": 0.46, "dopants": {"Pb": {"effective_coordination_number": 4.17, "oxygen_bond_angstrom": 2.392, "share_of_its_oxygens_on_Si": 0.64, "share_of_its_oxygens_on_Hf": 0.43}, "Sr": {"effective_coordination_number": 5.1, "oxygen_bond_angstrom": 2.564, "share_of_its_oxygens_on_Si": 0.67, "share_of_its_oxygens_on_Hf": 0.39}}, "Si_O_Si_bridges": 40, "oxygens_on_one_Si": 15, "O_O_bonds": 0}, "structure_from_the_learned_potentials": {"cell_angstrom": [10.5, 10.5, 30.0], "elements": "Si Si O O Si O O Si O Si Si Si O O O O Si Si O O O O Si O O O O O Si O Si O O O O O Si O Si O Si O O O O O O O O O Si O Si Si Si Si O Si O O O O O Si Si O O O O O O Si O O O O O O Hf O O O O O Hf O O Hf O Hf O O Hf O O O Hf Hf O Hf Hf O O Hf O O O O Hf Hf O Hf Hf Hf O O O O Hf O O O O O O O Hf O Hf Hf O O Hf O O O O Hf Hf Hf O Hf O O O Pb O Pb O O Sr Sr Pb O Sr Pb O O Sr O", "tags": "1001111011100101110100101010010110101001110001111110100011100001001110101122122121122222211111211212222112122221212111122211111121222121212111221111111111111111", "positions_angstrom": [[7.194, 4.683, 13.242], [10.06, 7.42, 6.586], [2.42, 7.739, 7.724], [3.388, 8.134, 10.08], [7.208, 9.402, 16.17], [0.595, 3.449, 9.702], [8.516, 3.882, 10.473], [6.4, 3.985, 7.132], [5.835, 10.234, 11.172], [0.137, 2.534, 17.062], [8.484, 1.886, 12.284], [7.18, 6.887, 6.279], [9.618, 8.591, 7.637], [1.202, 8.762, 13.724], [2.889, 2.609, 8.648], [2.084, 0.645, 11.025], [10.071, 3.684, 10.918], [7.737, 5.062, 9.677], [6.654, 5.325, 6.189], [10.408, 5.112, 11.606], [2.307, 5.9, 5.928], [6.117, 7.909, 5.549], [5.117, 5.132, 11.19], [0.992, 3.598, 7.122], [4.138, 4.165, 10.316], [8.722, 7.001, 5.72], [9.843, 7.662, 12.091], [6.251, 1.048, 8.696], [8.091, 9.01, 8.002], [5.733, 4.439, 12.504], [3.432, 8.661, 8.574], [3.016, 0.016, 14.3], [6.901, 0.334, 16.942], [0.709, 1.144, 8.57], [8.733, 6.347, 9.945], [4.889, 4.062, 7.702], [9.262, 6.269, 11.503], [2.571, 5.163, 8.403], [4.986, 8.916, 6.174], [1.844, 6.944, 12.054], [1.872, 0.486, 9.518], [8.513, 0.673, 13.315], [0.806, 8.001, 5.682], [0.138, 6.085, 7.346], [6.625, 2.439, 6.551], [3.358, 7.953, 15.207], [7.78, 1.405, 10.886], [7.956, 5.885, 12.401], [10.005, 2.409, 11.9], [6.295, 5.559, 10.185], [3.254, 7.569, 11.59], [2.778, 10.134, 8.567], [0.645, 7.34, 13.146], [1.266, 2.675, 8.457], [3.678, 4.028, 8.768], [6.469, 0.862, 7.071], [4.371, 6.43, 11.732], [2.814, 8.924, 14.089], [7.817, 3.165, 13.101], [7.447, 4.266, 8.331], [7.717, 10.283, 7.015], [4.834, 8.659, 7.78], [3.55, 8.438, 5.487], [6.852, 0.321, 10.079], [1.484, 5.181, 7.177], [7.299, 7.582, 7.765], [8.659, 9.259, 15.435], [7.816, 9.578, 9.507], [6.074, 9.308, 14.966], [5.354, 0.035, 6.146], [3.619, 8.771, 12.611], [2.321, 7.546, 6.109], [4.838, 2.094, 18.498], [5.294, 6.302, 18.717], [3.651, 4.364, 24.462], [6.097, 7.858, 24.51], [7.784, 0.918, 20.823], [6.416, 6.106, 22.697], [7.533, 0.858, 22.977], [0.14, 6.391, 14.286], [3.696, 6.103, 22.501], [2.252, 2.7, 19.049], [2.548, 7.852, 20.853], [8.95, 9.606, 22.5], [7.534, 4.357, 22.983], [8.904, 7.858, 24.458], [3.65, 0.859, 24.452], [2.285, 7.855, 22.979], [6.092, 0.853, 24.502], [1.321, 4.574, 19.078], [5.987, 4.28, 17.061], [10.295, 4.329, 20.346], [9.234, 9.637, 20.417], [7.814, 4.385, 20.825], [8.898, 0.86, 24.454], [5.095, 0.858, 20.646], [1.267, 7.927, 19.273], [10.198, 6.106, 24.086], [0.065, 9.548, 18.8], [2.285, 4.357, 22.984], [4.95, 9.604, 24.081], [6.415, 2.608, 22.695], [1.17, 9.606, 22.699], [6.517, 4.506, 18.95], [10.106, 2.231, 18.596], [6.096, 4.353, 24.513], [0.042, 6.339, 18.668], [8.944, 2.611, 22.501], [4.947, 6.104, 24.089], [2.282, 0.858, 22.982], [3.695, 2.614, 22.503], [9.169, 6.114, 20.35], [7.536, 7.856, 22.983], [3.848, 2.529, 20.325], [1.166, 6.105, 22.692], [10.33, 0.884, 20.625], [7.869, 6.059, 18.784], [7.81, 7.762, 20.826], [9.012, 2.593, 20.337], [8.902, 4.364, 24.459], [3.698, 9.604, 22.497], [1.165, 2.606, 22.692], [2.548, 0.826, 20.804], [5.074, 7.864, 20.678], [2.551, 4.473, 20.839], [10.345, 7.856, 20.709], [1.232, 0.782, 19.108], [7.806, 9.628, 19.067], [10.197, 9.605, 24.088], [3.96, 6.132, 20.351], [0.847, 7.854, 24.509], [0.841, 0.858, 24.511], [4.947, 2.606, 24.088], [5.011, 4.278, 20.288], [0.845, 4.354, 24.509], [7.505, 2.648, 18.885], [3.654, 7.857, 24.451], [3.962, 9.615, 20.384], [10.196, 2.607, 24.086], [6.552, 7.92, 19.165], [2.56, 6.208, 18.845], [6.486, 0.783, 19.082], [6.421, 9.605, 22.689], [8.944, 6.108, 22.501], [4.812, 1.964, 15.325], [3.924, 3.295, 16.764], [0.646, 4.088, 17.152], [10.289, 0.294, 14.917], [5.296, 9.557, 18.825], [2.549, 9.592, 18.884], [7.444, 9.053, 12.999], [9.445, 6.036, 16.296], [4.064, 0.928, 12.507], [1.247, 1.324, 17.006], [5.268, 6.581, 16.058], [4.302, 10.467, 16.292], [9.539, 2.347, 15.909], [7.141, 5.144, 14.752], [7.135, 2.535, 15.72], [6.939, 8.04, 17.066]]}, "structure_after_r2SCAN": {"cell_angstrom": [10.5, 10.5, 30.0], "elements": "Si Si O O Si O O Si O Si Si Si O O O O Si Si O O O O Si O O O O O Si O Si O O O O O Si O Si O Si O O O O O O O O O Si O Si Si Si Si O Si O O O O O Si Si O O O O O O Si O O O O O O Hf O O O O O Hf O O Hf O Hf O O Hf O O O Hf Hf O Hf Hf O O Hf O O O O Hf Hf O Hf Hf Hf O O O O Hf O O O O O O O Hf O Hf Hf O O Hf O O O O Hf Hf Hf O Hf O O O Pb O Pb O O Sr Sr Pb O Sr Pb O O Sr O", "tags": "1001111011100101110100101010010110101001110001111110100011100001001110101122122121122222211111211212222112122221212111122211111121222121212111221111111111111111", "positions_angstrom": [[7.248, 4.63, 13.211], [10.06, 7.42, 6.586], [2.42, 7.739, 7.724], [3.472, 8.069, 10.05], [7.369, 9.219, 15.963], [0.616, 3.453, 9.702], [8.552, 3.845, 10.451], [6.4, 3.985, 7.132], [5.894, 10.213, 11.176], [0.37, 2.411, 16.805], [8.503, 1.824, 12.251], [7.18, 6.887, 6.279], [9.618, 8.591, 7.637], [1.314, 8.65, 13.728], [2.889, 2.609, 8.648], [1.644, 0.172, 11.046], [10.095, 3.627, 10.924], [7.782, 5.038, 9.68], [6.654, 5.325, 6.189], [10.444, 5.038, 11.628], [2.307, 5.9, 5.928], [6.117, 7.909, 5.549], [5.168, 5.105, 11.177], [0.992, 3.598, 7.122], [4.163, 4.172, 10.304], [8.722, 7.001, 5.72], [9.921, 7.606, 12.068], [6.251, 1.048, 8.696], [8.091, 9.01, 8.002], [5.79, 4.365, 12.466], [3.432, 8.661, 8.574], [3.037, 0.022, 14.277], [7.098, 0.164, 16.71], [0.709, 1.144, 8.57], [8.8, 6.305, 9.938], [4.889, 4.062, 7.702], [9.328, 6.215, 11.501], [2.571, 5.163, 8.403], [4.986, 8.916, 6.174], [1.91, 6.892, 11.976], [1.677, 0.264, 9.539], [8.48, 0.585, 13.248], [0.806, 8.001, 5.682], [0.138, 6.085, 7.346], [6.625, 2.439, 6.551], [3.487, 8.063, 15.245], [7.8, 1.422, 10.833], [7.998, 5.837, 12.365], [10.029, 2.334, 11.875], [6.346, 5.551, 10.183], [3.329, 7.538, 11.568], [2.778, 10.134, 8.567], [0.739, 7.26, 13.097], [1.266, 2.675, 8.457], [3.678, 4.028, 8.768], [6.469, 0.862, 7.071], [4.454, 6.402, 11.75], [2.908, 8.93, 14.037], [7.882, 3.121, 13.08], [7.447, 4.266, 8.331], [7.717, 10.283, 7.015], [4.834, 8.659, 7.78], [3.55, 8.438, 5.487], [6.859, 0.32, 10.075], [1.484, 5.181, 7.177], [7.299, 7.582, 7.765], [8.826, 9.004, 15.257], [7.839, 9.578, 9.497], [6.187, 9.085, 14.828], [5.354, 0.035, 6.146], [3.718, 8.681, 12.623], [2.321, 7.546, 6.109], [4.995, 1.855, 18.209], [5.507, 6.175, 18.513], [3.869, 4.245, 24.205], [6.315, 7.739, 24.253], [8.006, 0.801, 20.556], [6.634, 5.987, 22.441], [7.751, 0.739, 22.721], [0.246, 6.278, 14.208], [3.914, 5.984, 22.245], [2.475, 2.581, 18.798], [2.769, 7.737, 20.584], [9.168, 9.487, 22.244], [7.752, 4.238, 22.727], [9.122, 7.74, 24.202], [3.868, 0.74, 24.196], [2.503, 7.736, 22.722], [6.31, 0.735, 24.246], [1.522, 4.457, 18.813], [6.047, 4.11, 16.892], [10.498, 4.202, 20.084], [9.456, 9.522, 20.174], [8.017, 4.258, 20.555], [9.116, 0.741, 24.197], [5.322, 0.723, 20.404], [1.471, 7.802, 19.024], [10.416, 5.987, 23.83], [0.269, 9.424, 18.551], [2.503, 4.238, 22.727], [5.168, 9.485, 23.824], [6.633, 2.489, 22.438], [1.388, 9.488, 22.443], [6.72, 4.388, 18.736], [10.309, 2.111, 18.333], [6.313, 4.234, 24.256], [0.24, 6.224, 18.431], [9.162, 2.492, 22.244], [5.165, 5.986, 23.832], [2.5, 0.739, 22.725], [3.913, 2.495, 22.246], [9.39, 5.99, 20.109], [7.754, 7.737, 22.726], [4.051, 2.386, 20.078], [1.384, 5.987, 22.436], [10.547, 0.774, 20.366], [8.078, 5.938, 18.536], [8.04, 7.631, 20.581], [9.224, 2.473, 20.076], [9.12, 4.245, 24.202], [3.916, 9.485, 22.24], [1.383, 2.488, 22.435], [2.762, 0.693, 20.534], [5.289, 7.747, 20.454], [2.76, 4.364, 20.572], [10.571, 7.738, 20.469], [1.437, 0.66, 18.847], [8.008, 9.488, 18.837], [10.415, 9.487, 23.832], [4.152, 6.003, 20.111], [1.065, 7.735, 24.252], [1.059, 0.739, 24.254], [5.165, 2.488, 23.831], [5.213, 4.122, 20.033], [1.063, 4.235, 24.253], [7.692, 2.515, 18.599], [3.872, 7.738, 24.195], [4.162, 9.487, 20.139], [10.414, 2.488, 23.829], [6.761, 7.786, 18.976], [2.778, 6.086, 18.575], [6.704, 0.645, 18.854], [6.639, 9.486, 22.433], [9.162, 5.989, 22.244], [5.092, 1.844, 14.875], [4.066, 3.056, 16.511], [0.956, 3.926, 16.907], [10.389, 0.168, 14.67], [5.492, 9.407, 18.562], [2.771, 9.471, 18.601], [7.363, 8.959, 12.772], [9.367, 6.371, 16.157], [4.267, 1.279, 12.925], [1.458, 1.171, 16.758], [5.345, 6.446, 15.95], [4.423, 10.189, 16.28], [9.759, 2.222, 15.666], [7.193, 5.134, 14.703], [7.363, 2.422, 15.655], [7.143, 7.854, 16.87]]}, "run_times": ["melt and quench of 2 cells with the learned potential PET-MAD, 64 runs (160 atoms): 3,573 to 6,079 s each on 4 vCPUs (AMD EPYC, Intel Xeon).", "r²SCAN relaxation, 128 runs (160 atoms): 104 to 586 s each on 16 vCPUs (AMD EPYC, Intel Xeon).", "HSE06 single point, 4 runs (160 atoms): 405 to 635 s each on 16 vCPUs (AMD EPYC)."]}